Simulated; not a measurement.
{"formula": "MnO2", "space_group": "P4_2/m", "property": "orbital make-up of the electronic states", "method": {"name": "r²SCAN+U (U = 1.7 eV on Mn), with Löwdin's projections of the states", "program": "our DFT code", "known_error": "In our tests on eleven compounds of Cr to Ni, VASP's U, which acts on other orbitals than our DFT code's, gave the d states 1 to 9 points more of the valence edge, in one made the lowest empty state another band's, and moved the d states' centre up by up to 0.4 eV and the anion's p down by up to 0.6 in the five where those were compared, while another choice of orbitals often changes a share by 10 to 60% of itself."}, "notes": ["Our DFT code projects the states on free atoms' orbitals, made orthogonal by Löwdin's method, and our own script averages over energy, so counts and shares are approximate.", "A shell's centre is the mean energy of the middle 80% of its filled states, over all its element's atoms, and its marks are the means around their 10% and 90% points. Its count includes its share of the bonds, so a formally empty shell has one too.", "What a shell has below the lowest energy that is counted, as in the 2s bands of N, O and F, is left out, so its count can be short.", "Energies are from the valence-band top, and states are counted down to −12 eV. A shell may have gaps between its marks, so its centre is a mean and needn't be a level. Weight in a distant band can pull a mark far out, and the centre too.", "The U lowers the filled states of the shell that it acts on and raises the empty ones, so these figures depend on its size.", "The shares of the highest filled and the lowest empty state are means over any states that are degenerate with them. Those within 0.3 eV can differ, since a flatter band nearby can outweigh that state.", "The rest of the states lies in shells that aren't named, such as most elements' outer s, or in no orbital, as between the atoms. Most metals' empty p shells aren't projected on, so their neighbours' counts and shares take in part of that weight.", "The remaining notes are on the crystal's structure and ground state.", "In our tests on oxides, the gap in r²SCAN with a U missed measured ones by 0.5 eV on average, and was about as often too wide as too narrow.", "r²SCAN+U can choose the wrong magnetic order, or give one to a crystal that really has none."], "caution": "The crystal's structure or ground state is in some doubt; see the notes after the results.", "structure": {"cell": {"a": 9.344, "c": 2.864}, "sites": [["Mn", "2c", 0, 0.5, 0], ["Mn", "4j", 0.2341, 0.0175, 0], ["O", "4j", 0.0842, 0.1525, 0], ["O", "4j", 0.1121, 0.6703, 0], ["O", "4j", 0.4049, 0.9051, 0]], "relaxed_in": "r²SCAN+U (U = 1.7 eV on Mn)", "starting_structure": "a calculated one from the Materials Project"}, "values": {"filled_shells": {"Mn 3d": {"electrons_per_atom": 4.8, "centre_eV": -3.94, "lower_mark_eV": -6.1, "upper_mark_eV": -1.4}, "O 2p": {"electrons_per_atom": 4.9, "centre_eV": -2.96, "lower_mark_eV": -5.6, "upper_mark_eV": -0.7}}, "shares_within_0.3_eV_of_the_valence_band_top_percent": {"O 2p": 82, "Mn 3d": 17, "the rest": 1}, "shares_within_0.3_eV_of_the_conduction_band_bottom_percent": {"Mn 3d": 64, "O 2p": 30, "the rest": 6}, "shares_of_the_highest_filled_state_percent": {"O 2p": 77, "Mn 3d": 21, "the rest": 2}, "shares_of_the_lowest_empty_state_percent": {"Mn 3d": 74, "O 2p": 21, "the rest": 5}}, "ground_state": {"method": "r²SCAN+U", "program": "our DFT code", "energy_above_hull_meV_per_atom": 27, "magnetic_order": "antiferromagnetic"}, "notes_on_the_results": {"notes": ["The remaining notes are on the crystal's structure and ground state.", "The crystal lies 27 meV per atom above another structure of this formula, a measured one (COD 1514234) in space group P4_2/mnm."]}, "run_times": {"this_property": ["Our DFT code, r²SCAN+U single point with density of states (18 atoms, 81 k-points, 684-point k-mesh for the density of states, spin-polarised): 77 s on 16 vCPUs (AMD EPYC)."]}}